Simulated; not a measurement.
{"formula": "HoPO4", "space_group": "I4_1/amd", "property": "relaxed structure and ground state", "method": {"name": "SCAN", "program": "VASP 6.6.1", "in_general": "The crystal is relaxed with density functional theory in VASP, a plane-wave PAW code, using SCAN, a meta-GGA functional, with spin. DFT starts from a learned potential's guess (PET-MAD or PET-OMat) where that lies near the starting structure, and from the starting structure too where the guess goes far. A few collinear magnetic orders are tried wherever a moment survives, and the relaxation keeps the starting symmetry unless such an order lowers it. All this is at 0 K, for perfectly ordered crystals, without zero-point energy, spin–orbit coupling, a Hubbard U or long-range dispersion forces. VASP gives the energies, forces and stresses, and our own optimiser moves the atoms and the cell, with the stress corrected for the finite cutoff.", "caveats": ["Holding 4f in the core can leave false steps in formation energy against La and Lu, which keep it in the valence. We haven't measured them in SCAN. A frozen 4f shell overstates the lanthanides' contraction. In our r²SCAN tests against measured cells, insulators' volumes were typically 2% too large with Pr or Nd and 1 to 2% too small with Dy to Tm, against 0.5% too large with Y, La or Lu.", "Our PAW files hold the 4f electrons of Ho in the core, as those of a trivalent ion, so its 4f moments and levels are left out unless a method treats that shell by name."]}, "notes": ["Ho is calculated as trivalent, with its 4f electrons held in the core, so their moment and levels are left out.", "Holding 4f in the core can leave false steps in formation energy against La and Lu, which keep it in the valence. We haven't measured them in SCAN. A frozen 4f shell overstates the lanthanides' contraction. In our r²SCAN tests against measured cells, insulators' volumes were typically 2% too large with Pr or Nd and 1 to 2% too small with Dy to Tm, against 0.5% too large with Y, La or Lu."], "structure": {"origin_choice": 2, "cell": {"a": 6.835, "c": 5.982}, "sites": [["Ho", "4a", 0, 0.75, 0.125], ["P", "4b", 0, 0.25, 0.375], ["O", "16h", 0, 0.0743, 0.2146]], "relaxed_in": "SCAN", "starting_structure": "a measured one from the Crystallography Open Database", "before_relaxation": {"space_group": "I4_1/amd", "origin_choice": 2, "cell": {"a": 6.877, "c": 6.018}, "sites": [["Ho", "4a", 0, 0.75, 0.125], ["P", "4b", 0, 0.25, 0.375], ["O", "16h", 0, 0.0757, 0.2165]]}}, "values": {"volume_Å3_per_atom": 11.64, "density_g_per_cm3": 6.18, "formation_energy_eV_per_atom": -3.336, "band_gap_eV": 6.83, "least_direct_gap_eV": 6.87, "magnetic_order_without_4f_moments": "none"}, "measured": ["Measured at an unlisted temperature: a = 6.877 Å and c = 6.018 Å (Ni et al., American Mineralogist 80, 21, 1995; COD 9001657). The relaxed volume is 1.8% smaller. In the measured cell, the relaxed fractional coordinates put every atom within 0.02 Å of its measured place."], "notes_on_the_results": {"notes": ["Relaxed HoPO₄: space group I4_1/amd, 12 atoms in the primitive cell, 11.64 Å³ per atom, 6.18 g/cm³", "Neighbours: Ho has 8 O (4 at 2.28 and 4 at 2.36 Å) [distorted HoO₈ triangular dodecahedron]. P has 4 O at 1.54 Å. O has 1 P at 1.54 Å and 2 Ho at 2.28 and 2.36 Å. The shortest Ho–Ho distance is 3.73 Å.", "Formation energy: −3.336 eV per atom, from hcp Ho (space group P6_3/mmc, with weak ferromagnetic 5d moments in SCAN), black P (space group Cmce; measured enthalpies usually start from red P or else from white P, which lies higher) and O₂ molecules.", "Magnetism: no moments survive from a start with parallel spins. Ho's 4f moment is left out, since its 4f electrons are held in the core.", "Band gap (SCAN): 6.83 eV, indirect, from Γ to a point near k = (0.34, 0.34, 0). The least direct gap is 6.87 eV, at Γ. Here k is in the reciprocal axes of the conventional cell."]}, "run_times": {"this_calculation": ["VASP, SCAN single point, 2 runs (12 atoms): 97 s (144 k-points) and 1.7 min (32 k-points, spin-polarised, light settings) on 4 vCPUs (AMD EPYC).", "The learned potential PET-OMat, finite-difference Hessian to precondition DFT's relaxation (12 atoms): 9 s on 4 vCPUs (AMD EPYC).", "VASP, SCAN relaxation (12 atoms, 32 k-points, 3 steps): 3.0 min on 4 vCPUs (AMD EPYC).", "VASP, SCAN single point with band energies (12 atoms, 4×4×4 k-mesh, bands at 61 k-points): 4.4 min on 4 vCPUs (AMD EPYC).", "Together these used 44 vCPU-minutes."]}}